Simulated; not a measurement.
{"material": "amorphous C₇₁H₂₃Si₆ at 2.250 g/cm³", "family": "covalent amorphous films", "design": {"base": "C", "second": "H", "second_percent": 23, "third": "Si", "third_percent": 6, "fourth": null, "fourth_percent": 0, "packing": 80}, "nominal_atomic_percent": {"C": 71.0, "H": 23.0, "Si": 6.0}, "method": "One cell of this glass, which learned potentials quenched from the melt and DFT then relaxed. One cell's values scatter about the glass's. Springs hindered gas molecules from forming while it was hot, and where there is Si they also hinder any O from bonding to C or H. The density is an input. So fast a quench leaves far more dangling bonds than a real film has, and the composition may really crystallise or unmix. VASP then calculated the cells in r²SCAN+rVV10 at one k-point, without spin. A cell counts as relaxed if no force is over 0.15 eV/Å. A learned potential proposes how the ions follow a strain or a field, and directions in which it slides are pinned. That can leave one cell's modulus a fifth too high. The moduli are Voigt's averages, an upper bound. Neighbours are counted within 0.4 Å of the sum of their covalent radii but not across four-membered rings, and their means are over the atoms other than hydrogen. The mean bond length averages each kind of bond's median, and leaves out bonds to hydrogen. The formation energy is from the elements' crystals and molecules, whose runs had their own cutoff and k-meshes, with no correction. The electrons' responses are plain r²SCAN's. The spectrum is of independent electrons on a finer mesh, with the empty bands raised by HSE06's shift. The index is at 633 nm, from ε∞ in a finite field, with that spectrum's dispersion. A defect's absorption can pull a cell's index below √ε∞.", "check_against_measurements": {"summary": "Against measurements on deposited films, at their measured densities, this method's mean error, and its root-mean-square error in a change, were: Young's modulus 15% high and 31% (9 cases, and 4 with no value); index 31% high and 76% (10 cases, and 7 with no value); dielectric constant κ 4% low and 23% (13 cases, and 1 with no value). Over amorphous materials of all sorts, they were 1% high and 2% for 50 bond lengths, and 1% high and 13% for 53 coordination numbers. The index did no better than predicting no change. No formation energy or thermal conductivity was compared.", "properties": {"Young's modulus": {"bar": "missed, with an error in a change of 31%, against a bar of 22% and 143% for predicting no change", "least_change_taken_as_resolved": "37%"}, "dielectric constant κ": {"bar": "missed, with an error in a change of 23%, against a bar of 15% and 40% for predicting no change", "least_change_taken_as_resolved": "27%"}, "mean bond length": {"bar": "missed, with an error in a change of 2.7% among films, against a bar of 2% and 22% for predicting no change", "least_change_taken_as_resolved": "4%"}, "mean coordination number": {"bar": "missed, with an error in a change of 13% (15% among films), against a bar of 10% and 69% for predicting no change", "least_change_taken_as_resolved": "17%"}}, "failed": {"refractive index": "an error in a change of 76%, against a bar of 3.5% and 18% for predicting no change"}}, "atoms_in_the_cell": {"C": 86, "H": 28, "Si": 7}, "density_g_per_cm3": 2.25, "youngs_modulus_gpa": 218.799, "mean_coordination": 3.376, "mean_bond_length_angstrom": 1.549, "formation_energy_ev_per_atom": 0.35, "pressure_gpa": 3.416, "bulk_modulus_gpa": 146.198, "shear_modulus_gpa": 87.48, "hse06_gap_between_levels_at_gamma_ev": 0.586, "failures": ["It gave no response to a field. Its ε∞ was very uneven or far too large, as a level in the gap can make it, and is left out."], "structure_from_the_learned_potential": {"cubic_cell_side_angstrom": 9.755, "positions_angstrom": {"C": [[4.618, 3.745, 2.842], [7.354, 5.301, 7.254], [6.69, 0.396, 2.539], [1.776, 4.857, 5.969], [1.457, 2.681, 8.671], [5.71, 8.958, 8.013], [7.304, 9.653, 4.809], [5.876, 3.74, 9.619], [1.645, 1.67, 2.536], [0.993, 3.444, 4.021], [0.94, 0.066, 5.082], [3.454, 7.3, 3.318], [3.78, 6.442, 8.464], [2.334, 5.907, 1.617], [1.414, 2.145, 3.973], [7.249, 6.556, 1.371], [2.561, 3.888, 6.821], [4.942, 6.44, 9.352], [5.958, 6.405, 1.858], [7.618, 4.444, 5.998], [8.188, 6.81, 2.434], [8.17, 8.521, 8.541], [3.906, 3.964, 7.116], [3.378, 7.94, 6.637], [8.072, 6.051, 3.6], [6.796, 8.948, 8.897], [0.789, 1.481, 9.253], [6.778, 0.11, 6.013], [1.029, 5.763, 6.926], [0.326, 7.97, 3.452], [4.179, 0.093, 9.727], [4.595, 1.677, 5.575], [5.312, 0.564, 2.11], [0.568, 2.604, 6.181], [9.177, 9.436, 8.356], [0.839, 0.42, 2.578], [8.612, 7.043, 8.624], [1.944, 9.456, 8.132], [7.409, 0.914, 3.734], [7.696, 2.942, 6.209], [9.081, 7.884, 2.439], [7.379, 9.464, 1.531], [8.377, 3.622, 0.701], [0.849, 9.295, 3.711], [1.102, 3.01, 1.721], [1.544, 2.955, 7.346], [0.543, 6.799, 4.237], [1.191, 4.054, 2.783], [4.846, 7.382, 3.877], [6.535, 9.355, 0.426], [9.192, 5.928, 4.399], [7.79, 6.112, 0.035], [2.543, 6.157, 8.908], [7.055, 2.98, 0.499], [8.762, 9.019, 1.653], [1.315, 6.356, 8.17], [1.1, 1.455, 5.168], [9.347, 2.696, 1.336], [9.102, 4.913, 5.505], [0.65, 9.126, 7.609], [0.613, 3.95, 5.354], [9.716, 0.245, 1.531], [3.425, 6.899, 1.806], [3.946, 6.774, 7.029], [0.347, 7.072, 8.851], [4.364, 9.291, 8.42], [8.862, 2.251, 6.363], [2.936, 1.127, 1.836], [9.162, 1.055, 8.922], [0.512, 8.815, 6.162], [9.469, 5.75, 6.638], [6.425, 5.1, 5.272], [1.871, 5.236, 2.766], [6.741, 5.767, 4.084], [8.408, 6.166, 7.437], [2.171, 5.421, 0.349], [5.805, 6.456, 3.28], [2.937, 0.602, 0.472], [1.885, 0.501, 9.299], [8.801, 4.952, 0.295], [6.075, 8.704, 6.615], [4.702, 6.161, 1.102], [5.279, 0.101, 0.787], [9.533, 1.37, 0.598], [3.19, 8.958, 7.679], [4.081, 1.007, 2.605]], "H": [[4.852, 7.222, 4.952], [4.712, 4.676, 3.398], [9.391, 4.815, 9.123], [8.884, 2.43, 2.295], [3.186, 8.188, 5.597], [7.473, 8.628, 4.478], [8.584, 1.814, 8.421], [0.659, 7.562, 0.009], [6.996, 1.866, 4.068], [9.228, 8.562, 5.951], [3.958, 1.323, 3.612], [6.625, 7.77, 6.474], [4.681, 0.792, 4.958], [5.488, 3.146, 3.096], [5.182, 8.618, 6.018], [7.219, 2.041, 9.712], [3.793, 1.483, 6.286], [8.454, 1.092, 3.471], [1.055, 7.897, 5.935], [5.264, 8.387, 3.712], [9.559, 5.304, 1.002], [2.971, 8.277, 3.387], [5.374, 7.431, 9.29], [3.727, 3.261, 3.213], [4.286, 2.527, 4.982], [3.244, 7.802, 1.214], [6.748, 2.565, 1.468], [8.737, 1.19, 6.511]], "Si": [[6.379, 5.344, 8.837], [5.016, 2.902, 8.19], [6.21, 1.821, 6.503], [4.633, 5.303, 6.017], [2.293, 6.059, 4.359], [2.246, 3.575, 0.317], [4.473, 4.223, 1.057]]}}, "structure_relaxed_by_dft": {"cubic_cell_side_angstrom": 9.755, "positions_angstrom": {"C": [[4.783, 3.711, 2.861], [7.153, 5.482, 6.979], [6.738, 0.438, 2.531], [1.724, 4.801, 6.001], [1.473, 2.649, 8.712], [5.672, 9.003, 8.013], [7.315, 9.644, 4.805], [5.884, 3.761, 9.566], [1.636, 1.649, 2.571], [0.997, 3.405, 4.066], [0.931, 0.038, 5.17], [3.451, 7.297, 3.333], [3.76, 6.452, 8.523], [2.344, 5.902, 1.618], [1.412, 2.118, 4.018], [7.315, 6.477, 1.366], [2.522, 3.848, 6.833], [4.926, 6.468, 9.407], [6.014, 6.387, 1.892], [7.639, 4.384, 5.938], [8.273, 6.721, 2.4], [8.098, 8.542, 8.54], [3.866, 3.918, 7.061], [3.375, 7.923, 6.697], [8.086, 6.108, 3.651], [6.744, 8.97, 8.888], [0.782, 1.453, 9.284], [6.775, 0.094, 6.008], [1.034, 5.756, 6.916], [0.367, 7.948, 3.461], [4.179, 0.157, 9.741], [4.548, 1.615, 5.557], [5.352, 0.658, 2.106], [0.542, 2.551, 6.224], [9.102, 9.433, 8.414], [0.834, 0.389, 2.623], [8.578, 7.092, 8.521], [1.929, 9.36, 8.244], [7.459, 0.922, 3.748], [7.677, 2.929, 6.188], [9.161, 7.821, 2.394], [7.386, 9.444, 1.534], [8.401, 3.617, 0.631], [0.853, 9.265, 3.757], [1.084, 2.992, 1.748], [1.521, 2.905, 7.383], [0.589, 6.767, 4.266], [1.233, 4.027, 2.813], [4.833, 7.435, 3.858], [6.527, 9.382, 0.43], [9.237, 5.937, 4.427], [7.83, 6.106, 9.696], [2.51, 6.137, 8.907], [7.058, 3.005, 0.461], [8.772, 8.966, 1.658], [1.353, 6.38, 8.066], [1.087, 1.414, 5.23], [9.346, 2.705, 1.345], [9.094, 4.871, 5.511], [0.589, 8.823, 7.794], [0.586, 3.903, 5.395], [9.709, 0.224, 1.571], [3.444, 6.889, 1.823], [3.942, 6.759, 7.082], [0.391, 7.383, 8.57], [4.34, 9.344, 8.44], [8.83, 2.214, 6.39], [2.944, 1.16, 1.861], [9.152, 1.053, 8.932], [0.488, 8.76, 6.235], [9.417, 5.759, 6.633], [6.474, 5.332, 5.536], [1.94, 5.18, 2.782], [6.787, 5.975, 4.193], [8.363, 6.271, 7.297], [2.098, 5.443, 0.361], [5.84, 6.502, 3.328], [2.935, 0.637, 0.496], [1.867, 0.471, 9.343], [8.825, 4.916, 0.092], [6.005, 8.738, 6.603], [4.727, 6.137, 1.15], [5.299, 0.189, 0.789], [9.521, 1.35, 0.628], [3.155, 8.938, 7.748], [4.103, 1.068, 2.609]], "H": [[4.873, 7.386, 4.942], [4.894, 4.65, 3.399], [9.199, 4.682, 8.819], [8.819, 2.492, 2.29], [3.212, 8.209, 5.658], [7.459, 8.616, 4.465], [8.569, 1.83, 8.459], [0.638, 7.643, 9.605], [7.05, 1.883, 4.074], [9.209, 8.501, 5.987], [3.977, 1.36, 3.622], [6.477, 7.766, 6.423], [4.665, 0.732, 4.936], [5.654, 3.097, 3.095], [5.09, 8.735, 6.027], [7.192, 2.012, 9.746], [3.793, 1.366, 6.311], [8.51, 1.099, 3.508], [1.046, 7.862, 5.969], [5.254, 8.427, 3.607], [9.737, 5.242, 0.61], [2.934, 8.261, 3.395], [5.335, 7.468, 9.357], [3.89, 3.233, 3.245], [4.171, 2.466, 5.004], [3.292, 7.792, 1.219], [6.749, 2.635, 1.464], [8.686, 1.149, 6.524]], "Si": [[6.354, 5.41, 8.76], [5.026, 2.914, 8.14], [6.185, 1.807, 6.455], [4.517, 5.307, 5.922], [2.372, 6.003, 4.392], [2.249, 3.592, 0.361], [4.508, 4.197, 1.088]]}}, "run_times": ["melt and quenches on learned NEPs in LAMMPS, and an anneal on PET-MAD-S 1.6, 6 runs (121 to 123 atoms): 4,320 to 5,576 s each on 4 vCPUs (AMD EPYC, Intel Xeon).", "r²SCAN+rVV10 relaxation in VASP, 6 runs (121 to 123 atoms): 427 to 1,434 s each on 16 vCPUs (AMD EPYC, Intel Xeon).", "r²SCAN response to a field in VASP, with no result, 2 runs: 63 to 6,301 s each on 16 vCPUs (AMD EPYC).", "r²SCAN+rVV10 elastic constants in VASP, 6 runs (121 to 123 atoms): 562 to 1,397 s each on 16 vCPUs (AMD EPYC, Intel Xeon).", "HSE06 levels in VASP, 4 runs (121 to 123 atoms): 79 to 724 s each on 16 vCPUs (AMD EPYC).", "r²SCAN optical spectrum in VASP, 4 runs (121 to 123 atoms): 326 to 472 s each on 16 vCPUs (AMD EPYC).", "r²SCAN response to a field in VASP, 2 runs (121 to 123 atoms): 2,154 to 2,596 s each on 16 vCPUs (AMD EPYC).", "r²SCAN+rVV10 force constants in VASP, 2 runs (121 to 123 atoms): 418 to 450 s each on 16 vCPUs (AMD EPYC, Intel Xeon)."]}